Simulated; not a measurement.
{"formula": "AgFeSe2", "space_group": "I-42d", "property": "relaxed structure and ground state", "method": {"name": "revPBE", "program": "dft", "in_general": "The crystal is relaxed with density functional theory in a plane-wave PAW code, using revPBE, a GGA functional, with spin. DFT starts from a learned potential's guess (PET-MAD or PET-OMat) where that lies near the starting structure, and from the starting structure too where the guess goes far. A few collinear magnetic orders are tried wherever a moment survives, and the relaxation keeps the starting symmetry unless such an order lowers it. All this is at 0 K, for perfectly ordered crystals, without zero-point energy, spin–orbit coupling, a Hubbard U or long-range dispersion forces."}, "values": {"volume_Å3_per_atom": 25.0, "density_g_per_cm3": 5.34, "formation_energy_eV_per_atom": -0.177, "band_gap_eV": 0.2, "least_direct_gap_eV": 0.53, "magnetic_order": "antiferromagnetic", "net_spin_moment_μB_per_formula_unit": 0.0, "largest_atomic_spin_moment_μB": 3.19}, "structure": {"cell": {"a": 5.984, "c": 11.17}, "sites": [["Ag", "4a", 0, 0, 0], ["Fe", "4b", 0, 0, 0.5], ["Se", "8d", 0.2935, 0.25, 0.125]], "relaxed_in": "revPBE", "starting_structure": "a calculated one from the Alexandria database", "before_relaxation": {"space_group": "I-42d", "cell": {"a": 5.92, "c": 11.084}, "sites": [["Ag", "4a", 0, 0, 0], ["Fe", "4b", 0, 0, 0.5], ["Se", "8d", 0.2869, 0.25, 0.125]]}}, "notes_on_the_results": {"notes": ["Relaxed AgFeSe₂: space group I-42d, 8 atoms in the primitive cell, 25.00 Å³ per atom, 5.34 g/cm³", "Neighbours: Ag has 4 Se at 2.70 Å [AgSe₄ tetrahedron, angles 106 to 118°]. Fe has 4 Se at 2.39 Å [FeSe₄ tetrahedron]. Se has 2 Fe at 2.39 Å (118° apart) and 2 Ag at 2.70 Å.", "Formation energy: −0.177 eV per atom, from fcc Ag (space group Fm-3m), ferromagnetic bcc Fe (space group Im-3m) and trigonal Se (space group P3_121).", "Magnetism: antiferromagnetic, with no net moment. Spins are opposed in all of the Fe–Fe pairs at 4.09 Å. The spins form alternating (001) layers, 2.8 Å apart. The moments within atomic spheres, whose radii are about 0.4 of each atom's shortest bond and so grow with it, are Fe ±3.19 μB.", "This is the lowest state found from 11 collinear starts. On the structure relaxed from parallel spins, rougher runs with fewer k-points give the states these energies in meV per Fe, by the share of Fe–Fe pairs that are opposed: this order (all at 4.12 Å and none at 5.98 Å), −397; 3/4 at 4.12 Å and half at 5.98 Å, −331; half at 4.12 Å and all at 5.98 Å, −233; half at 4.12 Å and none at 5.98 Å, −232; parallel, 0. With each relaxed and with the full k-points, this state lies 417 meV per Fe below parallel spins. The list leaves out further states, from −134 up.", "Band gap (revPBE): 0.20 eV, indirect, from the zone-boundary point k = (0.5, 0.5, 0) to the zone-boundary point k = (0, 0, 1). The least direct gap is 0.53 eV, at the zone-boundary point k = (0, 0, 1). Here k is in the reciprocal axes of the conventional cell."]}, "run_times": {"this_calculation": ["The learned potential PET-OMat, first guess at the structure, which DFT may not use (8 atoms): 9 s on 4 vCPUs (AMD EPYC).", "revPBE single point, 13 runs: from 7 s (8 atoms, 144 k-points, light settings) to 35 s (8 atoms, 432 k-points, spin-polarised) on 4 vCPUs (AMD EPYC), summing to 3.2 min.", "revPBE single point, 3 runs (16 atoms, spin-polarised, light settings): from 27 s (72 k-points) to 35 s (108 k-points) on 16 vCPUs, summing to 93 s.", "revPBE relaxation, 2 runs (8 atoms, spin-polarised): 18 s (5×5×5 k-mesh, 5 steps) and 52 s (200 k-points, 7 steps) on 4 vCPUs (AMD EPYC).", "revPBE relaxation, 2 runs (8 atoms, spin-polarised): 19 s (96 k-points, 6 steps) and 28 s (200 k-points, 3 steps) on 16 vCPUs.", "revPBE single point with band energies (8 atoms, 200 k-points, bands at 181 k-points, spin-polarised): 40 s on 16 vCPUs (AMD EPYC).", "revPBE single point with band energies (8 atoms, 200 k-points, bands at 35 k-points, spin-polarised): 31 s on 4 vCPUs (AMD EPYC).", "Together these used 68 vCPU-minutes."]}}